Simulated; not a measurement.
{"formula": "Sr2VN3", "space_group": "C2/c", "property": "dielectric response", "method": {"name": "r²SCAN perturbation theory, at 0 K", "program": "dft"}, "notes": ["The indices and the reflectance, at normal incidence, hold well below the gap and above the vibrations, and the polarisability is by Clausius and Mossotti's relation. A single permittivity is a mean over directions, and the single index and the reflectance follow from the mean electronic permittivity. The principal indices are listed lowest first, and the birefringence is their spread.", "Tensors have x along a and y in the plane of a and b, and a Born tensor is that of the atom at its site's listed position, with a row for each direction of the field. An element's sites are numbered in the structure's order.", "The listed frequencies are harmonic, at Γ and transverse, with each degenerate set given once. Stability away from Γ wasn't calculated.", "The remaining notes are on the crystal's structure and ground state.", "The gap in r²SCAN is typically 20 to 30% too narrow, by our tests."], "caution": "Some of these results are doubtful; see the notes after them.", "values": {"static_permittivity": 18.2, "electronic_permittivity": 6.1, "ionic_permittivity": 12.1, "refractive_index": 2.47, "principal_refractive_indices": [2.365, 2.483, 2.559], "birefringence": 0.194, "reflectance_below_the_gap": 0.18, "electronic_polarisability_Å3_per_formula_unit": 14.5, "static_permittivity_tensor": [[24.6, 0, 0.2], [0, 15.3, 0], [0.2, 0, 14.6]], "electronic_permittivity_tensor": [[6.53, 0, -0.08], [0, 5.59, 0], [-0.08, 0, 6.18]], "born_charges_e": [{"site": "Sr1", "mean": 2.31, "tensor": [[2.05, 0.01, -0.07], [-0.02, 2.25, -0.33], [0.03, -0.3, 2.62]]}, {"site": "Sr2", "mean": 2.59, "tensor": [[2.42, -0.01, 0.04], [-0.05, 2.82, 0.23], [-0.01, -0.16, 2.54]]}, {"site": "V", "mean": 3.84, "tensor": [[4.72, -0.24, -0.09], [0.06, 3.06, 0.35], [-0.12, -0.36, 3.73]]}, {"site": "N1", "mean": -3.22, "tensor": [[-5.55, 0, 2.67], [0, -1.16, 0], [2.02, 0, -2.95]]}, {"site": "N2", "mean": -3.1, "tensor": [[-5.04, 0, -2.56], [0, -1.42, 0], [-1.71, 0, -2.83]]}, {"site": "N3", "mean": -2.68, "tensor": [[-1.88, -0.22, 0.07], [-0.12, -4.09, 0.57], [0.04, 0.9, -2.09]]}, {"site": "N4", "mean": -2.9, "tensor": [[-2.02, 0.01, -0.01], [0.09, -2.75, 1.15], [-0.1, 1.3, -3.91]]}], "infrared_active_frequencies_cm-1": [57, 76, 96, 112, 125, 126, 131, 135, 159, 160, 163, 184, 206, 225, 227, 237, 275, 297, 357, 358, 384, 386, 406, 423, 467, 497, 529, 714, 721, 746, 749, 850, 946], "permittivity_that_each_adds": [0.19, 0.09, 2.19, 0.04, 0.52, 0.53, 0.51, 2.45, 0.02, 0.01, 0.02, 1.01, 0.32, 1.13, 0.0, 0.01, 0.3, 0.0, 0.01, 0.03, 0.35, 0.01, 0.01, 0.1, 0.0, 0.02, 0.03, 0.7, 0.59, 0.33, 0.53, 0.0, 0.04], "other_optical_frequencies_cm-1": [60, 63, 87, 94, 105, 106, 108, 139, 139, 151, 159, 162, 166, 169, 196, 219, 233, 258, 269, 269, 287, 344, 345, 381, 408, 425, 426, 460, 499, 531, 713, 724, 735, 820, 836, 961], "highest_polar_longitudinal_frequency_cm-1": 964}, "structure": {"cell": {"a": 5.703, "b": 10.987, "c": 12.296, "beta": 90.75}, "sites": [["Sr", "8f", 0.2456, 0.1109, 0.4228], ["Sr", "8f", 0.2464, 0.1973, 0.8539], ["V", "8f", 0.2449, 0.4978, 0.3359], ["N", "4e", 0, 0.0237, 0.25], ["N", "4e", 0, 0.5516, 0.25], ["N", "8f", 0.2239, 0.3399, 0.3666], ["N", "8f", 0.2394, 0.0894, 0.0467]], "relaxed_in": "r²SCAN", "starting_structure": "a calculated one from the Materials Project"}, "ground_state": {"method": "r²SCAN", "program": "dft", "energy_above_hull_meV_per_atom": 0, "magnetic_order": "none"}, "notes_on_the_results": {"notes": ["The k-mesh may be coarse for the vibrations. It wasn't refined further, since a small error in their forces would change the static permittivity by under 4%.", "Of the 12.1 that the ions add to the mean permittivity, 2.45 comes from the vibration at 135 cm⁻¹ (kinetic energy 54% N, 35% Sr and 11% V), 2.19 from that at 96 cm⁻¹ (77% Sr and 13% N) and 1.13 from that at 225 cm⁻¹ (37% N, 35% Sr and 28% V). The lowest vibration that adds 0.1 or more is at 57 cm⁻¹ (64% Sr and 29% N), and adds 0.19. The polar vibrations' mean frequency, weighted by what each adds and taken over inverse squares, is 140 cm⁻¹.", "The lowest optical vibration's kinetic energy is 64% Sr and 29% N, and the highest one's 95% N.", "The structure's symmetry forbids piezoelectricity."], "on_the_method": {"known_error": "In our tests against measurements, in r²SCAN, electronic permittivities over 5, in transition metals' compounds, were typically 16% too high (12 crystals), and static ones under 20 in those compounds were 13% off (10, mostly measured at room temperature)."}}, "run_times": {"this_property": ["r²SCAN DFPT Γ-point phonons, permittivity and Born charges with their ground state (24 atoms, 48 k-points, further k-points of its own for the field's response): 99 s on 16 vCPUs (AMD EPYC)."]}}